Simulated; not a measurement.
{"step": "SiH2Cl2* → SiH2Cl* + Cl*", "covered_by": "CO*, 6 in the cell, or 5.7 a nm²", "face": "δ-Ni₂Si(100)", "about": "Part of a network of reactions for the thermal atomic layer deposition of Ni2Si on itself. The slab was cut from the crystal at rev-vdW-DF2's lattice (a = 5.016, b = 3.715, c = 7.040 Å), and is 6.9 Å thick, with its lowest 44% of atoms held and Ni outermost. In rev-vdW-DF2 it had the lowest surface energy, by only 1 to 3%, of 57 endings of 9 low-index faces that aren't polar, each in its smallest cell, at chemical potentials midway between those of the film's equilibria with its two neighbouring solids. In rev-vdW-DF2's tests of this slab with Cl, CO and an adatom, a finer k-mesh than the energies' moved an energy of adsorption by up to 0.007 eV (0.5%), a wider cell (where the site was the same) by 0.009 eV (0.7%), and more held layers by 0.07 eV (5.0%), where the percentages are of those energies' mean size. The film is taken to be this form of the crystal, though it may grow in another, or be amorphous.", "method": "Plane-wave PAW DFT in our DFT code. rev-vdW-DF2 made the structures and vibrations, from starts that learned potentials proposed, and r²SCAN+rVV10, optB88-vdW and RPBE are single points on those structures. optB88-vdW is close kin to rev-vdW-DF2, so their agreement shows little. RPBE has no dispersion, so it binds large fragments too weakly, to the slab and to each other. A star marks what is adsorbed. Energies are electronic, with no zero-point energy unless they say so. PET-MAD ran with D3 dispersion. The slab is Ni48Si24, with its lowest 32 atoms held, in a cell of 1.05 nm² by 22.5 Å, with a dipole correction. Its k-mesh is 2×2 shifted for structures and 3×3 for energies, which are extrapolated from a Gaussian smearing of 0.2 eV. Each energy had a search for lower electronic states. rev-vdW-DF2's also tested for a magnet, and the other methods have spin only where it found one. In a bond or a structure the slab's atoms are marked (s) and the layer's (l), and z is from the slab's highest atom under the layer alone. Atoms count as bonded within 1.22 times the sum of their covalent radii plus 0.1 Å, and hollows of different stacking aren't told apart. Wavenumbers are with the slab held still, so by the reduced mass the stretch of a bond to one of its atoms is too low, by up to about half where that atom is much the lighter. The layer is held still too, so the stretch of a heavy atom's bond to one of its light atoms can be several times too low. The layer's copies are spectators, and whatever the equation names is added to them. Every structure has that same count, which stay whole on the slab but are arranged anew, and its energy is taken against the layer alone, as its own search arranged it, which needn't be the lowest way. What is added can squeeze the spectators into the rest of a small cell, which can cost more than on a wide face at this coverage. Only a metal atom that is added, bare or in a complex, may bond to spectators, and not if one of its ligands is their like. Any other bond to one counts as another species, and so as another step. Whether such a layer would form, or last at a process's temperature, isn't tested here. Each reactant and product is at its lowest found, in a cell of its own with the whole layer. But SiH2Cl2* was sought by landing the free molecule, so a lower form may lie behind a barrier. A path may pass through such a form, and the values still count from the given one.", "the_layer_alone_in_rev-vdW-DF2": {"copies_by_their_bonds": {"C to 1 Ni": 6}}, "search": "The learned potential PET-MAD began 18 scans and 40 guesses with the bonds half made, tried tops in 80 further arrangements of the spectators, and refined the lowest. DFT tried 2 of its lowest paths, and a lower one may exist. Moves between sites, of the spectators too, are taken to be faster than the step.", "known_errors": ["Against 15 barriers of small molecules on Ru, Rh, Ir and NiAl, derived from measurements (three are those of functionals that match molecular beams, one of them RPBE), the mean absolute error was 0.41 eV (46% of the mean size) in rev-vdW-DF2, 0.50 (55%) in r²SCAN+rVV10, 0.35 (39%) in optB88-vdW and 0.16 (18%) in RPBE. On average rev-vdW-DF2 put the 7 from the gas 0.56 eV (77%) too low, the 5 splittings on the surface 0.29 eV (31%) too low and the 3 recombinations 0.28 eV (22%) too high. In rev-vdW-DF2, 29 differences between them of over 0.2 eV (0.87 on average) were 58% off, and 86% had the right sign. So rev-vdW-DF2 missed our pass mark (0.2 eV and 25%, with differences under 50% off and 85% right in sign). RPBE met it. Trends between faces are barely tested. No measured case had a halogen, a precursor or a large ligand, or was on Mo or a silicide.", "That check is of clean faces. Among spectators only two values were checked, water's binding among O on Ru and CO's barrier to burning among O on Rh (with 0.44 of a layer, against the measured 0.5), and the mean absolute error was 0.18 eV (20% of the mean size) in rev-vdW-DF2, 0.33 (37%) in r²SCAN+rVV10, 0.18 (21%) in optB88-vdW and 0.27 (30%) in RPBE. These are too few for a pass.", "A lower arrangement may exist. A fragment that is no step's reactant has seldom had such a start.", "Of 161 random states and tops on covered faces, a search twice as long from another seed found one lower by over 0.1 eV for 29 (18%), by 1.12 eV at most, and only a higher one for 25. It found one for 1 of the 2 that had none.", "In 14 random cases with no spin in the narrower cells, VASP's r²SCAN+rVV10 gave the saddles' heights over their two ends within 0.008 eV of this program's on average (1.0% of their mean size), and 0.04 eV at worst."], "outcome": "The top is a saddle that was converged on DFT's forces, with a negative curvature along its mode. DFT relaxations from its two sides gave the structures before and after it. Those could stop at 0.05 eV/Å, so either may be a shelf and no true minimum.", "top_above_the_reactants_eV": {"covered": {"rev-vdW-DF2": 0.98, "r²SCAN+rVV10": 1.09, "optB88-vdW": 0.9, "RPBE": 1.14, "range": "0.24 eV, 23% of their mean size (0.19 eV without RPBE)"}, "clean": {"rev-vdW-DF2": 0.57, "r²SCAN+rVV10": 0.66, "optB88-vdW": 0.6, "RPBE": 0.69}}, "top_above_the_free_molecule_eV": {"covered": {"rev-vdW-DF2": -0.31, "r²SCAN+rVV10": -0.49, "optB88-vdW": -0.36, "RPBE": 1.04, "range": "1.53 eV, 278% of their mean size (0.18 eV without RPBE)", "signs": "differ, but only by RPBE's"}, "clean": {"rev-vdW-DF2": -1.28, "r²SCAN+rVV10": -1.49, "optB88-vdW": -1.13, "RPBE": -0.33}}, "top_above_the_products_eV": {"covered": {"rev-vdW-DF2": 1.04, "r²SCAN+rVV10": 1.18, "optB88-vdW": 0.97, "RPBE": 1.07, "range": "0.21 eV, 20% of their mean size (0.21 eV without RPBE)"}, "clean": {"rev-vdW-DF2": 1.12, "r²SCAN+rVV10": 1.32, "optB88-vdW": 1.05, "RPBE": 1.06}}, "reaction_energy_eV": {"covered": {"rev-vdW-DF2": -0.07, "r²SCAN+rVV10": -0.08, "optB88-vdW": -0.07, "RPBE": 0.07, "range": "0.15 eV, of values near zero (0.01 eV without RPBE)", "signs": "differ, but only by RPBE's"}, "clean": {"rev-vdW-DF2": -0.55, "r²SCAN+rVV10": -0.66, "optB88-vdW": -0.45, "RPBE": -0.37}}, "rise_of_the_top_from_the_clean_face_eV": {"rev-vdW-DF2": 0.96, "r²SCAN+rVV10": 1.0, "optB88-vdW": 0.77, "RPBE": 1.37, "range": "0.60 eV, 59% of their mean size (0.23 eV without RPBE)", "signs": "agree"}, "entrance": "PET-MAD pressed the molecule through the layer onto the slab and lifted it off in several ways, and DFT relaxed only the highest point of the lowest one or two, with the height of its centre held and springs that keep its bonds from stretching far, which can raise it. A point whose layer then moved by over 0.8 Å is passed over, so the easiest way in may be lower. It lay 4.4 Å from the slab, and at -0.24 eV against the free molecule in rev-vdW-DF2. So no clear barrier over the gas was seen, but the potential may hide one further in. The layer moved by up to 0.4 Å in that relaxation, so a point further in may lie higher.", "rates": {"about": "By transition-state theory, at kT/h over the highest in free energy of the top and the two sides, with no tunnelling, diffusion or count of equivalent paths. Where two fragments meet, a constant is per site, and is to be multiplied by both coverages. The adsorbate's atoms vibrate harmonically on a rigid slab, with imaginary modes and those under 50 cm⁻¹ raised to that, which understates the entropy of what is loosely bound. They leave out the layer's own vibrations and the entropy of its arrangements.", "°C": [200, 300, 400], "forward": {"rev-vdW-DF2_zero_point_change_to_the_top_eV": 0.03, "rev-vdW-DF2_prefactor_over_the_top_at_300_°C_per_s": "4.7e+12", "log10_rate_constant_per_s": {"rev-vdW-DF2": [2.0, 3.9, 5.2], "r²SCAN+rVV10": [0.7, 2.8, 4.3], "optB88-vdW": [2.7, 4.5, 5.7], "RPBE": [0.3, 2.4, 4.0], "range": [2.4, 2.1, 1.7], "range_without_RPBE": [2.0, 1.7, 1.4]}}, "backward": {"rev-vdW-DF2_zero_point_change_to_the_top_eV": 0.0, "rev-vdW-DF2_prefactor_over_the_top_at_300_°C_per_s": "2.7e+12", "log10_rate_constant_per_s": {"rev-vdW-DF2": [1.2, 3.2, 4.6], "r²SCAN+rVV10": [-0.2, 2.0, 3.6], "optB88-vdW": [2.0, 3.9, 5.1], "RPBE": [1.0, 3.0, 4.4], "range": [2.2, 1.9, 1.5], "range_without_RPBE": [2.2, 1.9, 1.5]}}, "from_the_gas": {"about": "Of an ideal gas that is trapped at every collision, and then either leaves or takes this step, on 15 sites a nm². It assumes a free way to where the path begins, which may be a ready hole in the layer, so the real chance may be orders of magnitude lower.", "collisions_per_site_and_s_at_10_Pa": [8000.0, 7300.0, 6700.0], "log10_chance_per_collision_if_the_way_in_is_free": {"rev-vdW-DF2": [-1.7, -2.1, -2.4], "r²SCAN+rVV10": [-0.2, -0.6, -1.1], "optB88-vdW": [-1.2, -1.7, -2.1], "RPBE": [-16.0, -14.0, -12.5], "range": [15.8, 13.4, 11.4], "range_without_RPBE": [1.5, 1.5, 1.3]}}}, "in_rev-vdW-DF2": {"apart": {"SiH2Cl2*": "Si to 2 Ni; H to 1 Ni (×2)", "Cl*": "Cl to 1 Ni and 1 Si", "SiH2Cl*": "Si to 2 Ni; H to 1 Ni"}, "along_the_path": {"before": {"eV_against_the_top_on_the_structures_mesh": -0.4, "parting_Cl1–Si2_Å": 2.29, "bonded": "Cl to 1 Ni; Si to 1 Ni and 1 Si; H to 1 Ni"}, "top": {"eV_against_the_top_on_the_structures_mesh": 0.0, "parting_Cl1–Si2_Å": 3.33, "bonded": "Cl to 1 Ni; Si to 1 Ni and 1 Si; H to 1 Ni"}, "after": {"eV_against_the_top_on_the_structures_mesh": -0.02, "parting_Cl1–Si2_Å": 3.57, "bonded": "Cl to 2 Ni; Si to 1 Ni and 1 Si; H to 1 Ni"}}, "at_the_top": {"bonds_to_the_slab_Å": {"Cl1–Ni(s)": [2.19], "Si2–Ni(s)": [2.27], "Si2–Si(s)": [2.41], "H4–Ni(s)": [1.63]}, "own_bonds_Å": {"Si2–H3": 1.48, "Si2–H4": 1.62, "Si2–Cl5": 2.06}, "bader_charge_e": -0.41, "bader_charges_e": {"Cl1": -0.48, "Si2": 1.92, "H3": -0.6, "H4": -0.53, "Cl5": -0.72}, "work_function_eV": {"the_layer_alone": 5.7, "with_it": 5.75}, "wavenumbers_cm-1": "50 64 78 113 123 186 255 282 443 532 638 754 1280 1578 2202", "to_the_nearest_spectators_Å": ["H4–C(l) 2.73", "Cl1–C(l) 2.94", "Cl5–O(l) 3.37"], "structure_Å": "Cl1 0.00 0.00 1.74; Si2 2.25 2.44 1.54; H3 2.85 1.23 2.15; H4 3.42 3.56 1.59; Cl5 0.82 3.21 2.80; Ni(s) 0.07 0.41 -0.42; Si(s) 1.65 2.10 -0.77; Ni(s) 3.25 3.76 -0.02; C(l) 5.07 5.73 1.39; C(l) -2.30 -1.83 1.66; O(l) -2.52 3.54 2.50"}}, "doubts": ["Some of these results are doubtful; see the notes after them."], "notes_on_the_results": {"doubts": ["In rev-vdW-DF2 1 of 4 starts of SiH2Cl2* didn't stay as they were. The lowest of those became SiHCl2* + H*, 0.25 eV above the given state, which may be short-lived.", "On PET-MAD 42 of 112 starts of SiH2Cl2* on the clean face broke up, so it may split as it lands. Its state is only the lowest that stayed whole.", "On a rigid slab the saddle has no imaginary mode, so its lowest one is left out of the rates.", "In rev-vdW-DF2 the minimum just after the top is shallow, and lies about 1.02 eV above the products' own states. The way on from there wasn't followed, so the barrier may be too low."]}, "run_times": ["a search for a fragment's layers with the learned potential PET-MAD (112 atoms): 4,357 s on 16 vCPUs (AMD EPYC).", "anneals by molecular dynamics, and relaxations with a learned potential, and not DFT (84 atoms): 110 s on one shared H100.", "relaxations with a learned potential, and not DFT (84 atoms): 2 s on one shared H100.", "rev-vdW-DF2 relaxation of a slab in our DFT code, 5 runs (84 atoms): 111 to 296 s each on 16 vCPUs (AMD EPYC, Intel Xeon).", "rev-vdW-DF2 single point on a slab in our DFT code, with a search for lower electronic states, 3 runs (84 to 89 atoms): 34 to 335 s each on 16 vCPUs (AMD EPYC).", "a search for a fragment's poses with the learned potential PET-MAD (77 atoms): 898 s on 16 vCPUs (AMD EPYC).", "a search for a step's saddles with the learned potential PET-MAD, 2 runs (77 to 89 atoms): 865 to 2,672 s each on 16 vCPUs (AMD EPYC, Intel Xeon).", "a search for a fragment's poses among spectators with the learned potential PET-MAD (89 atoms): 808 s on 16 vCPUs (Intel Xeon).", "rev-vdW-DF2 search for a saddle and its ends in our DFT code, with the learned potential PET-MAD choosing the steps (89 atoms): 438 s on 16 vCPUs (AMD EPYC).", "r²SCAN+rVV10 single point on a slab in our DFT code, with a search for lower electronic states, 2 runs (84 to 89 atoms): 108 to 208 s each on 16 vCPUs (AMD EPYC).", "optB88-vdW single point on a slab in our DFT code, with a search for lower electronic states, 2 runs (84 to 89 atoms): 53 to 62 s each on 16 vCPUs (AMD EPYC).", "RPBE single point on a slab in our DFT code, with a search for lower electronic states, 2 runs (84 to 89 atoms): 42 to 68 s each on 16 vCPUs (AMD EPYC, Intel Xeon).", "rev-vdW-DF2 force constants of an adsorbate by finite differences in our DFT code (89 atoms): 570 s on 16 vCPUs (Intel Xeon)."]}